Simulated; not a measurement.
{"formula": "Ge7Si9", "space_group": "P1", "property": "refractive index and optical absorption", "method": {"name": "r²SCAN by independent particles, moved to HSE06's gap, without excitons, local fields, phonons or spin–orbit coupling", "program": "dft", "known_error": "In our tests on 54 crystals with direct gaps over 1.2 eV, it missed the refractive index measured below the gap by 3% on average, while Abbe numbers were about a quarter too high, and absorption near the edge was often only half the measured."}, "notes": ["The onsets share the error of HSE06's gap. In our tests on 150 semiconductors to which it gave 1 to 4 eV, HSE06 missed the measured gap by 0.3 eV on average, and was up to about 1 eV too narrow in ionic ones."], "caution": "Some of these results are doubtful; see the notes after them.", "values": {"refractive_index_at_long_wavelengths": 3.5, "electronic_permittivity": 12.2, "refractive_index_at_589_nm": 4.1, "refractive_index_at_589_nm_by_polarisation": {"at 28° from a": 4.09, "at 28° from c": 4.1, "nearly perpendicular to the ac plane": 4.12}, "birefringence_at_long_wavelengths": 0.007, "birefringence_at_589_nm": 0.033, "abbe_number": null, "onset_of_direct_absorption_at_1_per_μm_eV": 2.35, "onset_above_band_gap_eV": 1.33, "onset_of_direct_absorption_at_10_per_μm_eV": 2.69, "direct_absorption_at_589_nm_per_μm": 0.4, "efficiency_of_an_ideal_solar_cell_0.5_μm_thick_by_direct_absorption_percent": 8.8}, "structure": {"cell": {"a": 5.534, "b": 7.826, "c": 15.661, "alpha": 90, "beta": 90.01, "gamma": 90.01}, "sites": [["Ge", "1a", 0, 0, 0], ["Ge", "1a", -0.0006, 0.0019, 0.4973], ["Ge", "1a", 0.237, 0.494, 0.8713], ["Ge", "1a", 0.2389, 0.4929, 0.3722], ["Ge", "1a", 0.2396, 0.4938, 0.1248], ["Ge", "1a", 0.2414, 0.496, 0.622], ["Ge", "1a", 0.2481, 0.001, 0.8713], ["Ge", "1a", 0.4939, 0.7503, 0.1257], ["Ge", "1a", 0.4915, 0.7506, 0.3711], ["Ge", "1a", 0.4982, 0.7458, 0.87], ["Ge", "1a", 0.7371, 0.2505, 0.9983], ["Ge", "1a", 0.7436, 0.7462, 0.4991], ["Ge", "1a", 0.7485, 0.7449, 0.9983], ["Ge", "1a", 0.9903, 0.9987, 0.7445], ["Si", "1a", 0.2441, 0.0021, 0.3708], ["Si", "1a", 0.2446, 0.0013, 0.1263], ["Si", "1a", 0.2518, 0.9991, 0.622], ["Si", "1a", 0.491, 0.7489, 0.6234], ["Si", "1a", 0.4927, 0.2452, 0.1258], ["Si", "1a", 0.4964, 0.2449, 0.3727], ["Si", "1a", 0.4963, 0.2463, 0.622], ["Si", "1a", 0.497, 0.2494, 0.8699], ["Si", "1a", 0.7398, 0.2489, 0.4976], ["Si", "1a", 0.74, 0.2506, 0.7458], ["Si", "1a", 0.7417, 0.2463, 0.2486], ["Si", "1a", 0.7439, 0.7447, 0.7443], ["Si", "1a", 0.7515, 0.749, 0.2488], ["Si", "1a", 0.984, 0.4956, 0.2483], ["Si", "1a", 0.986, 0.4966, 0.7459], ["Si", "1a", 0.9885, 0.4937, 0.4974], ["Si", "1a", 0.994, 0, 0.2485], ["Si", "1a", 0.9952, 0.4954, 0.9986]], "relaxed_in": "r²SCAN", "starting_structure": "a calculated one from the Open Quantum Materials Database"}, "ground_state": {"method": "r²SCAN", "program": "dft", "energy_above_hull_meV_per_atom": 8, "magnetic_order": "none"}, "notes_on_the_results": {"notes": ["Every transition is moved up by 0.33 eV, which makes the least direct gap 1.10 eV, as in HSE06. The band gap in HSE06 is 1.03 eV, and without phonons nothing is absorbed between the two.", "The transition across r²SCAN's least direct gap, at Γ, is weak: its Kane energy 2|p|²/m is 0.01 eV, as a mean over polarisations. The first transition at that point whose mean Kane energy is 1 eV or more lies 1.33 eV higher.", "Direct absorption that is under 1 per μm, but can still matter in a thick piece, begins at the least direct gap of 1.10 eV.", "Some polarisation reaches 1 per μm at 2.22 eV, and at 2.46 eV all of them do, a spread of 0.24 eV. The first polarisation lies along b and the last at 22° from c, 89° apart.", "Up to 8 eV, the mean ε₂, smoothed by 0.1 eV, has a peak of 39 at 4.4 eV.", "Light of 589 nm lies above the direct gap, so the index there is the real part of a complex one, which we haven't tested and which can change fast with the wavelength. The mean index rises by 0.7980 from 656 to 486 nm, for an Abbe number of 3.9, which doesn't count, since the crystal absorbs at or near those wavelengths.", "Sunlight (AM1.5G) offers 46.8 mA/cm² above the band gap of 1.03 eV, of which a film 500 nm thick on a mirror, with no reflection at its front, absorbs 13.5 by direct transitions. With only the radiative loss of a perfect absorber with that gap, a film's efficiency would be 8.8%.", "The remaining notes are on the crystal's structure and ground state.", "At its size, the gap in r²SCAN is typically 20 to 40% too narrow, by our tests, and can be under half the real one."]}, "run_times": {"this_property": ["HSE06 single point with band energies (32 atoms, 18 k-points, bands at 6 k-points): 1.8 min on 32 vCPUs (AMD EPYC).", "r²SCAN single point with independent-particle optics (32 atoms, 60 k-points, 30-point k-mesh for the optics, 262 bands, k·p interpolation between the k-points): 1.9 min on 16 vCPUs (AMD EPYC).", "r²SCAN single point with independent-particle optics (32 atoms, 60 k-points, 1 k-point for the optics, 45 empty bands): 63 s on 16 vCPUs (AMD EPYC).", "Together these used 1.7 vCPU-hours."]}}